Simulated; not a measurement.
{"formula": "CaTi4Se8", "space_group": "R-3m", "property": "Bader charges", "method": {"name": "r²SCAN, with Bader's analysis of the density", "program": "our DFT code", "known_error": "In our tests on over 100 crystals, our DFT code's and VASP's mean charges of an element differed by 0.01 e in the median, and by about 0.3 e at most, in perchlorates, where our DFT code's match a calculation with all the electrons."}, "notes": ["Sites are numbered by element in the order of the structure's list, and are given only where an element's atoms differ by 0.05 e or more.", "A Bader charge is not an oxidation state: in a salt it's usually smaller, and in an alloy it also counts how the atoms share the space.", "Our own script averages the atoms' charges, and gives any maximum of the density on a bond between two like atoms of a non-metal or metalloid to those atoms.", "Electrons between the atoms, as in an electride, count as an atom's unless the density has a maximum there.", "The remaining notes are on the crystal's structure and ground state.", "Without a U, r²SCAN can turn an insulating sulfide or selenide with moments into a metal, as r²SCAN did GaV₄S₈ in our tests, though most such metals had no gap in HSE06 either."], "caution": "The crystal's structure or ground state is in some doubt; see the notes after the results.", "structure": {"cell": {"a": 7.239, "c": 20.913}, "sites": [["Ca", "3a", 0, 0, 0], ["Ti", "3b", 0, 0, 0.5], ["Ti", "9d", 0.5, 0, 0.5], ["Se", "6c", 0, 0, 0.238], ["Se", "18h", 0.1644, 0.8356, 0.5727]], "relaxed_in": "r²SCAN", "starting_structure": "a calculated one from the Alexandria database"}, "values": {"mean_charges_e": {"Ca": 1.51, "Ti": 1.68, "Se": -1.03}, "charges_of_unlike_sites_e": {"Se1": -0.94, "Se2": -1.06}, "mean_basin_volumes_Å3": {"Ca": 14.1, "Ti": 9.9, "Se": 32.6}}, "ground_state": {"method": "r²SCAN", "program": "our DFT code", "energy_above_hull_meV_per_atom": 11, "magnetic_order": "antiferromagnetic", "kind_of_order_is_decided_in_this_method": false}, "notes_on_the_results": {"notes": ["The remaining notes are on the crystal's structure and ground state.", "The magnetic order is undecided, since the lowest states are too close to rank with confidence. DFT often gives a metal weak moments that the real one lacks, so this one's may not be real."]}, "run_times": {"this_property": ["Our DFT code, r²SCAN single point with Bader charges (26 atoms, 200 k-points, spin-polarised): 69 s on 16 vCPUs (AMD EPYC)."]}}